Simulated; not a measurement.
{"formula": "CsTlSiSe2S", "space_group": "C2/m", "property": "relaxed structure and formation energy", "method": {"name": "r²SCAN+rVV10", "program": "our DFT code"}, "notes": ["A learned potential took the relaxation's first steps, and DFT finished it. No distortion of lower symmetry was looked for, except any that an order of spins or orbitals brings, so the crystal may be unstable against one.", "The values with spin–orbit coupling rest on a further run, with no atom moved. All the others leave it out. In our tests on six compounds, our DFT code and VASP differed by 0.01 eV per atom on average in the coupling's effect on the formation energy.", "The hull is built from a list of measured and predicted phases of these elements, in the same method. Most of those were relaxed by a learned potential and then loosely by DFT, which in a few left the potential's cell as it was.", "Without spin–orbit coupling, which lowers free atoms of Tl, Pb, Bi and Po, the cohesive energy is too high.", "A label such as Se1 counts that element's sites, in the structure's order.", "Our list of phases has no other structure of this formula, so none was compared.", "The gap in r²SCAN+rVV10 is typically 20 to 30% too narrow, by our tests."], "values": {"formation_energy_eV_per_atom": -0.942, "energy_above_hull_meV_per_atom": 0, "cohesive_energy_eV_per_atom": 3.68, "band_gap_eV": 2.64, "gap_is_direct": false, "least_direct_gap_eV": 2.81, "density_g_per_cm3": 4.84, "volume_Å3_per_atom": 31.73, "magnetic_order": "none", "formation_energy_with_spin_orbit_eV_per_atom": -0.919, "band_gap_with_spin_orbit_eV": 2.55, "least_direct_gap_with_spin_orbit_eV": 2.68, "dimensions_of_bonding": 3, "is_polar": false, "nearest_neighbours_Å": {"Si–S": 2.19, "Si–Se": 2.23, "Tl–Se": 3.0, "Cs–Se": 3.58}, "neighbours": {"Cs": "5 Se (1 at 3.58, 2 at 3.60 and 2 at 3.66 Å) and 2 S at 3.65 Å", "Tl": "5 Se at 3.00 to 3.51 Å", "Si": "2 S at 2.19 Å and 2 Se at 2.23 and 2.24 Å [SiS₂Se₂ tetrahedron, angles 95 to 113°]", "Se1": "1 Si at 2.23 Å, 3 Tl (1 at 3.12 and 2 at 3.51 Å) and 2 Cs at 3.58 and 3.66 Å", "Se2": "1 Si at 2.24 Å, 2 Tl at 3.00 and 3.45 Å and 3 Cs (2 at 3.60 and 1 at 3.66 Å)", "S": "2 Si at 2.19 Å (85° apart) and 2 Cs at 3.65 Å"}, "shortest_distances_of_other_pairs_Å": {"Si–Si": 2.96, "Tl–Si": 3.67, "Tl–S": 3.68}, "lowest_mixture_of_other_formulas": [{"formula": "CsTlSiSe3", "space_group": "P-1", "share_of_atoms": 0.333, "formation_energy_eV_per_atom": -0.88, "structure_is_from": "OQMD"}, {"formula": "Cs2Si2S5", "space_group": "C2/c", "share_of_atoms": 0.25, "formation_energy_eV_per_atom": -1.208, "structure_is_by_analogy": true}, {"formula": "Tl4SiSe4", "space_group": "C2/c", "share_of_atoms": 0.25, "formation_energy_eV_per_atom": -0.532, "structure_is_from": "the Materials Project"}, {"formula": "Cs2SiSe2S", "space_group": "C2/m", "share_of_atoms": 0.167, "formation_energy_eV_per_atom": -1.249, "structure_is_from": "OQMD"}], "energy_above_that_mixture_meV_per_atom": -6}, "structure": {"cell": {"a": 13.774, "b": 7.013, "c": 10.093, "beta": 128.64}, "sites": [["Cs", "4i", 0.2188, 0, 0.8364], ["Tl", "4i", 0.4004, 0, 0.6214], ["Si", "4i", 0.1123, 0, 0.1808], ["Se", "4i", 0.1115, 0, 0.4007], ["Se", "4i", 0.3045, 0, 0.2601], ["S", "4g", 0, 0.2297, 0]], "relaxed_in": "r²SCAN+rVV10", "before_relaxation": {"source": "a calculated one from the Open Quantum Materials Database", "space_group": "C2/m", "cell": {"a": 14.27, "b": 7.173, "c": 10.409, "beta": 128.84}, "sites": [["Cs", "4i", 0.2089, 0, 0.8229], ["Tl", "4i", 0.3968, 0, 0.6045], ["Si", "4i", 0.1113, 0, 0.1733], ["Se", "4i", 0.1162, 0, 0.3942], ["Se", "4i", 0.2971, 0, 0.2447], ["S", "4g", 0, 0.2268, 0]]}}, "notes_on_the_results": {"notes": ["Through its 5 Se, Tl shares edges with 3 Tl and 1 Si, and corners with 2 Tl (Tl–Se–Tl 174°) and 3 Si. Through its 2 Se and 2 S, Si shares edges with 1 Tl and 1 Si, and corners with 3 Tl. That count leaves out Cs.", "The formation energy is relative to bcc Cs, hcp Tl, diamond Si, trigonal Se and orthorhombic S₈.", "No moments survive from a start with parallel spins.", "The band gap is indirect, from the zone-boundary point k = (0.5, 0.5, 0) to a point near k = (0, 0, 0.33). The least direct gap lies at the zone-boundary point k = (0.5, 0.5, 0). Here k is in the reciprocal axes of the conventional cell."], "on_the_method": {"known_error": "On compounds with a large volume per atom in our tests, it missed measured formation enthalpies by 0.06 eV per atom and volumes by 1.7% on average. Its competing phases and elements may have used any of our builds. Put on one zero, their energies agreed within 0.13 meV per atom in nine of ten, but about one magnetic run in fifty ended in another state."}}, "run_times": {"relaxation_and_ground_state": ["The learned potential PET-MAD, first guess at the structure, which DFT may not use (12 atoms): 8 s on 4 vCPUs (Intel Xeon).", "Our DFT code, r²SCAN+rVV10 single point, 2 runs (12 atoms): 10 s (18 k-points) and 34 s (30 k-points, spin-polarised) on 4 vCPUs (Intel Xeon).", "Our DFT code, r²SCAN+rVV10 single point (12 atoms, 108 k-points): 12 s on 16 vCPUs (Intel Xeon).", "Our DFT code, r²SCAN+rVV10 relaxation (12 atoms, 30 k-points, 7 steps): 18 s on 16 vCPUs (Intel Xeon).", "Our DFT code, r²SCAN+rVV10 single point with band energies, 2 runs (12 atoms, 36 k-points): 11 s (bands at 63 k-points) and 17 s (bands at 59 k-points) on 16 vCPUs (Intel Xeon).", "Our DFT code, r²SCAN+rVV10+SOC single point with band energies (12 atoms, 18 k-points, bands at 12 k-points): 12 s on 16 vCPUs (Intel Xeon).", "Together these used 22 vCPU-minutes."]}}